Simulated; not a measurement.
{"subject": "Segregation of Sc in place of Al to the Σ11 (113)[1-10] symmetric tilt boundary of Al3Sc (L12)", "series": ["Guests in place of Al at the Σ11 (113)[1-10] symmetric tilt boundary of Al3Sc (L12), in which the guest changes", "Sc in place of Al at the grain boundaries of Al3Sc (L12), in which the boundary changes"], "method": "Plane-wave PAW r²SCAN, at a cutoff of 330 eV, with no spin–orbit coupling, zero-point energy or entropy. The periodic cell has 176 sites and one guest for every 1.11 nm² of the boundary, 10.0 Å from its images. Its size is fixed, and its second boundary, whose atoms are held, is 13.8 Å away. The learned potential PET-MAD proposed forms at the boundary from 55 starts. r²SCAN relaxed 7 of those forms, mostly the likeliest to be lowest. The perfect crystal, in a cell of 108 sites, was searched likewise. A guest beside a vacancy wasn't tried, and a large one may lie lower there. Relaxations ran to 0.015 eV/Å, looser than the program's default, on 4 k-points with a Gaussian smearing of 0.25 eV. Each energy is a single point on 18 k-points, at a smearing of 0.15 eV, with a search for lower electronic states, extrapolated to no smearing. In those the program solves a few k-points and interpolates to the rest, which isn't its default, and the search's trials take a coarser mesh. The other cells' meshes are about as dense. The other methods are such single points on r²SCAN's lowest structures, scaled to their own volume of Al3Sc: PBEsol (300 eV, lengths × 0.9961) and RPBE (300 eV, lengths × 1.0128). Neighbours are an element's atoms up to 1.25 times as far as its nearest. A segregation energy is a form's energy less that of the guest's lowest form in the perfect crystal, so a negative one means that the boundary binds it. Whether the guest would dissolve or precipitate isn't tested.", "known_errors": "In our tests on 6 cases in conducting compounds, twice the area moved the lowest segregation energy by 0.03 eV on average (3% of the mean size, and at most 0.05 eV), and the change in the work of separation by 0.02 eV on average (2% of the mean size, and at most 0.03 eV). Harder searches on other potentials found a form over 0.05 eV lower, in the bulk or at the boundary, in 1 of 20 random cases, and on the faces in 1 of 20. The wider cells were of NiAl, RuAl and TiN, the searches were in those, ZrN and TaN, and neither had a silicide or an antisite.", "lab_check": "Too few measurements could be compared to pass or fail our segregation energies in conducting compounds. Against the only one, a loosely measured free energy in NiAl, r²SCAN bound the guest too strongly, by 438% of the measured size.", "clean_boundary": {"method": "r²SCAN", "crystal": "L12", "sigma": 11, "disorientation_deg": 50.48, "energy_J_m2": 0.538, "excess_volume_A": 0.29, "work_of_separation_J_m2": 2.57, "roomiest_hole_radius_A": 2.23, "roomiest_hole_radius_in_the_bulk_A": 2.04, "repeat_in_coincidence_cells": 1, "found_by": "A search of 1,468 trials on interatomic potentials, ranked by the learned PET-MAD, varied the grains' slide, the boundary's number of atoms and its repeat, at the crystal's composition. r²SCAN relaxed the lowest candidates, and this is the lowest of those that ended soundly, or the simplest that ties with it."}, "in_the_perfect_crystal": [{"form": "in place of Al", "r²SCAN": {"site_without_the_guest": {"neighbours": "4 Sc at a mean 2.89 Å and 8 Al at a mean 2.89 Å", "Voronoi_volume_A3": 17.1}, "guest_to_neighbours_A": {"Al": [2.9, 2.9, 2.9, 2.9, 2.91, 2.91, 2.91, 2.91], "Sc": [2.97, 2.97, 2.97, 2.97]}, "guest_Voronoi_volume_A3": 17.7, "largest_move_of_the_host_A": 0.08, "guest_Bader_charge_e": 1.2, "guest_Hirshfeld_moment_muB": 0.21}, "PBEsol": {"guest_Hirshfeld_moment_muB": 0.0}, "RPBE": {"guest_Hirshfeld_moment_muB": 0.0}}], "at_the_boundary": [{"form": "in place of Al, on the plane", "such_places_per_nm2": 3.61, "r²SCAN": {"site_without_the_guest": {"neighbours": "8 Al at a mean 2.93 Å and 4 Sc at a mean 3.00 Å", "Voronoi_volume_A3": 18.5}, "guest_to_neighbours_A": {"Al": [2.89, 2.89, 2.9, 2.98, 2.99, 2.99, 3.04, 3.04], "Sc": [3.06, 3.06, 3.13, 3.13]}, "guest_Voronoi_volume_A3": 19.5, "largest_move_of_the_host_A": 0.1, "guest_Bader_charge_e": 1.28, "guest_Hirshfeld_moment_muB": 0.0, "segregation_energy_eV": -0.6}, "PBEsol": {"guest_Hirshfeld_moment_muB": 0.0}, "RPBE": {"guest_Hirshfeld_moment_muB": 0.0}}, {"form": "in place of Al, on the plane (the roomiest site)", "such_places_per_nm2": 1.81, "r²SCAN": {"site_without_the_guest": {"neighbours": "4 Sc at a mean 2.98 Å and 8 Al at a mean 2.94 Å", "Voronoi_volume_A3": 18.5}, "guest_to_neighbours_A": {"Al": [2.93, 2.93, 2.94, 2.94, 2.97, 2.97, 2.97, 2.97], "Sc": [2.97, 2.97, 3.11, 3.11]}, "guest_Voronoi_volume_A3": 19.1, "largest_move_of_the_host_A": 0.09, "guest_Bader_charge_e": 1.18, "guest_Hirshfeld_moment_muB": 0.34, "segregation_energy_eV": -0.5}}, {"form": "in place of Al, 1.4 Å from the plane", "such_places_per_nm2": 7.22, "r²SCAN": {"site_without_the_guest": {"neighbours": "8 Al at a mean 2.86 Å and 3 Sc at a mean 2.94 Å", "Voronoi_volume_A3": 17.7}, "guest_to_neighbours_A": {"Al": [2.71, 2.88, 2.89, 2.92, 2.94, 3.01, 3.02, 3.02], "Sc": [2.95, 3.15, 3.19]}, "guest_Voronoi_volume_A3": 19.2, "largest_move_of_the_host_A": 0.25, "guest_Bader_charge_e": 1.26, "guest_Hirshfeld_moment_muB": 0.0, "segregation_energy_eV": -0.46}}, {"form": "in place of Al, 2.6 Å from the plane", "such_places_per_nm2": 3.61, "r²SCAN": {"site_without_the_guest": {"neighbours": "8 Al at a mean 2.92 Å and 4 Sc at a mean 2.88 Å", "Voronoi_volume_A3": 17.4}, "guest_to_neighbours_A": {"Al": [2.86, 2.86, 2.91, 2.91, 2.96, 2.96, 3.04, 3.04], "Sc": [2.89, 2.98, 2.99, 3.06]}, "guest_Voronoi_volume_A3": 18.2, "largest_move_of_the_host_A": 0.16, "guest_Bader_charge_e": 1.22, "guest_Hirshfeld_moment_muB": 0.0, "segregation_energy_eV": -0.39}}, {"form": "in place of Al, 1.4 Å from the plane", "such_places_per_nm2": 3.61, "r²SCAN": {"site_without_the_guest": {"neighbours": "7 Al at a mean 2.88 Å and 4 Sc at a mean 2.89 Å", "Voronoi_volume_A3": 17.8}, "guest_to_neighbours_A": {"Al": [2.77, 2.85, 2.86, 3.01, 3.02, 3.05, 3.06], "Sc": [3.0, 3.0, 3.0, 3.01]}, "guest_Voronoi_volume_A3": 19.3, "largest_move_of_the_host_A": 0.26, "guest_Bader_charge_e": 1.2, "guest_Hirshfeld_moment_muB": 0.0, "segregation_energy_eV": -0.39}}, {"form": "in place of Al, 3.8 Å from the plane", "such_places_per_nm2": 3.61, "r²SCAN": {"site_without_the_guest": {"neighbours": "8 Al at a mean 2.90 Å and 4 Sc at a mean 2.89 Å", "Voronoi_volume_A3": 17.1}, "guest_to_neighbours_A": {"Al": [2.86, 2.86, 2.87, 2.88, 2.95, 2.95, 2.98, 2.98], "Sc": [2.95, 2.97, 2.97, 3.0]}, "guest_Voronoi_volume_A3": 17.8, "largest_move_of_the_host_A": 0.1, "guest_Bader_charge_e": 1.21, "guest_Hirshfeld_moment_muB": 0.0, "segregation_energy_eV": -0.23}}, {"form": "in place of Al, 3.9 Å from the plane (the tightest site)", "such_places_per_nm2": 7.22, "r²SCAN": {"site_without_the_guest": {"neighbours": "4 Sc at a mean 2.86 Å and 8 Al at a mean 2.90 Å", "Voronoi_volume_A3": 17.0}, "guest_to_neighbours_A": {"Sc": [2.89, 2.95, 2.96, 3.0], "Al": [2.9, 2.91, 2.92, 2.92, 2.92, 2.93, 2.94, 2.95]}, "guest_Voronoi_volume_A3": 17.8, "largest_move_of_the_host_A": 0.13, "guest_Bader_charge_e": 1.21, "guest_Hirshfeld_moment_muB": 0.0, "segregation_energy_eV": 0.07}}], "lowest_form": {"segregation_energy_eV": {"r²SCAN": -0.6, "PBEsol": -0.52, "RPBE": -0.51}, "agreement": "The methods agree on the sign. In r²SCAN, PBEsol and RPBE the boundary binds the guest. They span 0.09 eV, or 15% of the largest."}, "cohesion": {"method": "The cell is parted at the weakest cut that was found for the clean boundary (others may be as weak) by 13 Å of vacuum, with a dipole correction, and relaxed. The change in the work of separation is the guest's energy on the faces less that in its lowest form at the boundary (Rice and Wang's measure), so a positive one strengthens it and a negative one embrittles it. This is ideal brittle parting, with no plasticity, and it matters only as far as the guest gathers there. r²SCAN relaxed 3 of the potential's forms on the faces.", "lab_check": "Too few measurements could be compared to pass or fail our changes to cohesion in conducting compounds. r²SCAN had the right sign for 0 of 2 guests that mechanical tests find to strengthen NiAl's boundaries, or for 2 of 2 with the guest left where the cut finds it. No other compound was checked.", "with_the_guest_in_its_lowest_form_on_or_just_under_either_face": {"form": "in place of Al, 0.3 Å beyond the outermost plane of a face that ends in Al and Sc", "r²SCAN": {"site_without_the_guest": {"neighbours": "5 Al at a mean 2.83 Å and 2 Sc at a mean 2.86 Å"}, "guest_off_that_site_A": 0.47, "guest_to_neighbours_A": {"Al": [2.9, 2.95, 3.01, 3.02, 3.09], "Sc": [3.1, 3.22]}, "largest_move_of_the_host_A": 0.13, "guest_Bader_charge_e": 1.23, "guest_Hirshfeld_moment_muB": 0.37, "change_in_work_function_eV": -0.21, "segregation_energy_eV": -1.04}, "PBEsol": {"guest_Hirshfeld_moment_muB": 0.0}, "RPBE": {"guest_Hirshfeld_moment_muB": 0.0}, "change_in_work_of_separation_eV_per_guest": {"r²SCAN": -0.44, "PBEsol": -0.38, "RPBE": -0.34}, "at_this_coverage": {"r²SCAN": {"J_m2": -0.06, "percent_of_the_clean_work": -2.5}}, "agreement": "The methods agree on the sign. In r²SCAN, PBEsol and RPBE it lowers the work of separation of the boundary. They span 0.10 eV, or 23% of the largest."}, "with_the_guest_left_where_that_cut_finds_it": "the same form"}, "structure": {"about": "The lowest form at the boundary, relaxed in r²SCAN, in Å, from the guest outwards. The boundary is normal to z.", "cell": [[11.559, 0.0, 0.0], [-2.89, 9.584, 0.0], [0.0, 0.0, 27.679]], "atoms": "Sc 0.00 0.00 0.00; Al 0.03 -2.53 1.40; Al 0.03 -2.53 -1.40; Al 2.90 0.19 0.00; Al -2.97 0.20 0.00; Al -1.44 -0.34 -2.60; Al -1.45 -0.34 2.59; Al 1.43 2.29 1.39; Al 1.44 2.29 -1.39; Sc 1.46 -0.30 2.67; Sc 1.46 -0.30 -2.67; Sc -1.47 2.32 -1.48; Sc -1.48 2.32 1.48; Al 2.85 -2.43 1.35; Al 2.85 -2.43 -1.35; Al -2.90 -2.43 1.36; Al -2.90 -2.44 -1.36; Al 0.00 1.87 3.87; Al 0.00 1.87 -3.87; Al 1.43 -4.61 0.00; Sc -1.46 -4.72 0.00; Al 4.33 -0.33 2.56; Al 1.43 -2.94 3.84; Al 1.43 -2.94 -3.84; Al 4.34 -0.33 -2.56; Sc -1.46 -2.94 -3.87; Sc -1.47 -2.94 3.87; Sc -4.35 -0.29 -2.63; Sc -4.35 -0.29 2.63; Al -4.36 2.30 -1.40; Al -4.37 2.30 1.40; Sc 4.33 2.34 1.48; Al -0.02 -0.75 5.09; Al -0.02 -0.76 -5.09; Sc 4.34 2.34 -1.48; Al 2.88 1.88 3.86; Al 2.88 1.88 -3.86; Al -2.90 1.85 -3.87; Al -2.90 1.85 3.87; Al 0.00 4.52 2.56; Al 0.00 4.52 -2.56; Al -5.75 0.15 0.00; Al -2.90 -0.75 -5.08; Al -2.90 -0.75 5.08; Al 2.89 -0.75 5.09; Al 2.89 -0.75 -5.09; Al 2.86 4.52 2.56; Al 2.86 4.52 -2.56; Al -2.91 4.51 -2.57; Al -2.91 4.52 2.57; Al -4.35 -4.56 0.00; Sc 4.32 -4.68 0.00; Al 5.78 -2.44 1.35; Al 5.78 -2.44 -1.35; Sc 4.32 -2.92 3.83; Sc 4.32 -2.92 -3.84; Al -4.35 -2.92 -3.83; Al -4.35 -2.92 3.82; Sc -1.45 4.04 -5.06; Sc -1.45 4.04 5.05; Sc 1.43 1.43 6.32; Sc 1.44 1.43 -6.32; Al 1.43 4.05 5.06; Al 1.44 4.05 -5.06; Al -1.45 1.43 -6.33; Al -1.46 1.43 6.33; Al -0.01 -3.37 -6.32; Al -0.01 -3.37 6.32; Al -5.79 1.87 -3.86; Al -5.79 1.87 3.86; Al 5.76 -0.75 5.08; Al 2.88 -3.37 6.32; Al 2.88 -3.37 -6.32; Al 5.76 -0.75 -5.08; Al -2.90 -3.37 -6.32; Al -2.91 -3.37 6.32; Al 1.43 -1.19 7.54; Al 1.44 -1.19 -7.54; Sc -1.46 -1.19 -7.54; Sc -1.46 -1.19 7.54; Al -5.78 4.53 -2.57; Al -5.79 4.53 2.57; Sc 4.32 4.05 5.05; Sc 4.32 4.05 -5.05; Al 4.32 1.44 6.33; Al 4.32 1.44 -6.32; Sc -4.34 1.43 -6.32; Sc -4.35 1.43 6.32; Al -4.35 4.04 -5.07; Al -4.35 4.04 5.06; Al -0.01 3.61 -7.55; Al -0.01 3.61 7.55; Sc 4.32 -1.18 7.55; Sc 4.33 -1.18 -7.55; Al -4.35 -1.19 -7.54; Al -4.35 -1.19 7.54; Al -0.01 0.99 -8.78; Al -0.01 0.99 8.78; Al 2.88 3.61 7.54; Al 2.88 3.61 -7.54; Al -2.90 3.61 -7.54; Al -2.90 3.61 7.55; Al 5.77 -3.37 6.31; Al 5.77 -3.37 -6.31; Al 2.88 0.99 -8.78; Al 2.88 1.00 8.78; Al -2.90 0.99 -8.78; Al -2.90 0.99 8.78; Al -1.46 -3.80 -8.80; Al -1.46 -3.80 8.80; Sc 1.43 -3.81 8.81; Sc 1.44 -3.81 -8.81; Al -0.01 -1.62 -9.99; Al -0.01 -1.62 9.99; Al -5.79 3.61 -7.55; Al -5.79 3.61 7.55; Al 4.33 -3.80 -8.80; Al 4.32 -3.80 8.80; Al 2.88 -1.62 9.99; Al 2.88 -1.62 -9.99; Al -2.90 -1.62 -9.99; Al -2.90 -1.62 9.99; Sc -4.34 -3.80 -8.81; Sc -4.35 -3.80 8.81; Al -5.79 0.99 -8.78; Al -5.79 0.99 8.78; Sc 1.44 3.17 -10.01; Sc 1.43 3.17 10.01; Al -1.45 3.17 -10.03; Al -1.45 3.17 10.04; Sc -1.46 0.53 -11.23; Sc -1.45 0.53 11.23; Sc -4.34 3.16 -10.01; Sc -4.34 3.16 10.01; Al 4.32 3.17 10.04; Al 4.33 3.17 -10.03; Al 1.44 0.58 -11.28; Al 1.43 0.58 11.29; Al 5.77 -1.62 -9.99; Al 5.77 -1.62 9.99; Sc 4.32 0.53 -11.23; Sc 4.32 0.53 11.23; Al -0.02 -4.28 -11.29; Al -0.02 -4.28 11.29; Al -4.34 0.58 -11.29; Al -4.34 0.58 11.29; Al 2.89 -4.28 -11.29; Al -2.89 -4.28 -11.29; Al 2.89 -4.28 11.29; Al -2.89 -4.28 11.29; Sc 1.44 -2.07 -12.37; Sc 1.44 -2.07 12.37; Al -1.45 -2.06 -12.45; Al -1.45 -2.06 12.45; Al -0.02 2.69 -12.48; Al -0.02 2.69 12.49; Al -2.89 2.69 -12.48; Al 2.89 2.69 -12.48; Al -2.89 2.69 12.49; Al 2.89 2.69 12.49; Sc -4.34 -2.07 -12.37; Sc -4.34 -2.07 12.37; Al 4.33 -2.06 -12.45; Al 4.33 -2.06 12.45; Al 5.76 -4.28 11.29; Al 5.76 -4.28 -11.29; Al -0.04 0.10 -13.84; Al -5.80 2.69 -12.48; Al -5.80 2.69 12.49; Al -2.87 0.10 -13.84; Al 2.91 0.10 -13.84; Sc -1.45 -4.63 -13.84; Al 1.44 -4.76 -13.84; Al 5.74 0.10 -13.84; Sc 4.33 -4.63 -13.84; Al 7.21 -4.76 -13.84"}, "run_times": ["relaxations with the learned potential PET-MAD, which propose the guest's sites, 3 runs (108 to 176 atoms): 72 to 374 s each on 16 vCPUs (AMD EPYC).", "r²SCAN relaxation, 17 runs (108 to 176 atoms): 29 to 398 s each on 8 vCPUs (AMD EPYC, Intel Xeon).", "r²SCAN single point, with a search for lower electronic states, in the DFT code, 2 runs (108 atoms): 216 to 674 s each on 8 vCPUs (AMD EPYC).", "PBEsol stresses of the perfect crystal, for its lattice, in the DFT code (4 atoms): 5 s on 16 vCPUs (AMD EPYC).", "PBEsol single point, with a search for lower electronic states, in the DFT code, 5 runs (108 to 176 atoms): 17 to 27 s each on one H200.", "PBEsol single point, with a search for lower electronic states, in the DFT code (108 atoms): 84 s on 8 vCPUs (AMD EPYC).", "RPBE stresses of the perfect crystal, for its lattice, in the DFT code (4 atoms): 5 s on 16 vCPUs (AMD EPYC).", "RPBE single point, with a search for lower electronic states, in the DFT code, 5 runs (108 to 176 atoms): 17 to 30 s each on one H200.", "RPBE single point, with a search for lower electronic states, in the DFT code (108 atoms): 97 s on 8 vCPUs (AMD EPYC).", "r²SCAN single point, with a search for lower electronic states, in the DFT code, 8 runs (176 atoms): 719 to 1,912 s each on 16 vCPUs (AMD EPYC, Intel Xeon).", "r²SCAN single point, with a search for lower electronic states, in the DFT code, 2 runs (176 atoms): 45 to 91 s each on one H200."]}